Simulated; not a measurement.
{"formula": "InAs", "crystal": "InAs", "space_group": "F-43m", "property": "how much a point defect lowers the lattice thermal conductivity", "of": {"defect": "Pt on In's site", "site": "4a (0, 0, 0)", "charge": 1, "unpaired_electrons": 0, "masses_amu": {"Pt": 195.1, "In": 114.8}, "1e20_per_cm3_as_percent_of_the_atoms": 0.29}, "method": {"programs": "VASP 6.6.1, with our own scripts for the relaxations and force constants", "steps": ["The defect's spin and starting structure were taken from a separate search of ours in VASP, among several structures. By that search's energies in r²SCAN+rVV10, set against HSE06's band edges, this is its stable charge for Fermi levels from 0 to 0.3 eV above the valence-band top, in a gap of 0.43 eV.", "The aim was to relax it in r²SCAN in supercells of 64 and 216 sites, and in HSE06 and PBEsol in 64, in a uniform background charge, and to take its force constants from moving the nearby atoms by ±0.02 Å, for its scattering of phonons. The runs have a cutoff of 420 eV and one k-point, away from Γ, but for r²SCAN's relaxation in the small supercell, which has 4 symmetric ones."], "sites_in_the_supercells": {"small": 64, "large": 216}}, "no_result": "Its force constants in r²SCAN, in the large supercell, leave one distortion unstable, but relaxing along that gained under 1 meV. So either its well is too flat for these force constants to resolve, or the single k-point has softened it, and no harmonic scattering rates can be given.", "structure": {"host": {"cell_in_Å": {"r²SCAN": {"a": 6.131}, "HSE06": {"a": 6.109}, "PBEsol": {"a": 6.123}}, "sites_in_r²SCAN": [["In", "4a", 0.0, 0.0, 0.0], ["As", "4c", 0.25, 0.25, 0.25]], "starting_structure": "a measured one from the Crystallography Open Database"}}, "notes": ["VASP prints its BRMIX warning once in a charged cell's first, rough run, since that starts from neutral atoms' density. That one is harmless."], "run_times": ["r²SCAN relaxation in VASP, 8 runs (64 to 216 atoms): 486 to 1,740 s each on 32 vCPUs (AMD EPYC, Intel Xeon).", "r²SCAN relaxation in VASP (64 atoms): 65 s on 16 vCPUs (AMD EPYC).", "r²SCAN force constants in VASP, 3 runs (64 atoms): 794 to 2,344 s each on 16 vCPUs (AMD EPYC, Intel Xeon).", "the change in the force constants, and the supercell's stability, 8 runs: 1 to 2 s each on 4 vCPUs (AMD EPYC, Intel Xeon).", "r²SCAN force constants in VASP, 5 runs (216 atoms): 1,583 to 5,068 s each on 32 vCPUs (AMD EPYC).", "HSE06 relaxation in VASP, 2 runs (64 atoms): 811 to 836 s each on 16 vCPUs (AMD EPYC, Intel Xeon).", "HSE06 force constants in VASP, 2 runs (64 atoms): 2,431 to 2,614 s each on 16 vCPUs (AMD EPYC).", "PBEsol relaxation in VASP, 2 runs (64 atoms): 82 to 228 s each on 16 vCPUs (AMD EPYC).", "PBEsol force constants in VASP, 2 runs (64 atoms): 255 to 385 s each on 16 vCPUs (AMD EPYC)."]}